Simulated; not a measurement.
{"formula": "La3Ag2Ga", "space_group": "P4/mmm", "property": "magnetic moments under pressure", "method": {"name": "r²SCAN, from cells of slightly less and more volume with the shape and atoms relaxed, at 0 K", "program": "dft", "known_error": "In our tests of r²SCAN on three strongly magnetic metals, the net moment's fall with pressure was within 12% of the measured one in two of them, but three times too small in YFe₂, and in 29 crystals whose d ln m/d ln V was 1 or more, another meta-GGA found no magnetic order in half, and typically differed by a factor of two in the rest."}, "caution": "The crystal's structure or ground state is in some doubt; see the notes after the results.", "structure": {"cell": {"a": 3.793, "c": 11.445}, "sites": [["La", "1a", 0, 0, 0], ["La", "2g", 0, 0, 0.3391], ["Ag", "2h", 0.5, 0.5, 0.1659], ["Ga", "1d", 0.5, 0.5, 0.5]], "relaxed_in": "r²SCAN", "starting_structure": "a calculated one from the Alexandria database"}, "values": {"log_moment_slope_with_log_volume": -2.56, "hydrostatic_bulk_modulus_GPa": 54.4}, "ground_state": {"method": "r²SCAN", "program": "dft", "energy_above_hull_meV_per_atom": 20, "magnetic_order": "ferromagnetic", "kind_of_order_is_decided_in_this_method": false}, "notes_on_the_results": {"notes": ["With 2% less and more volume (steps of 0.02 in ln V), and the shape and atoms relaxed, in the same magnetic order, the pressure changes by +1.13 and −1.05 GPa, which is a bulk modulus of 54.4 GPa. Each 1% of volume changes a by 0.33% and c by 0.33%.", "The integral of the spin density's size, which is 0.07 μB per atom, changes by +5.99% when squeezed and by −4.24% when stretched, so d ln m/d ln V is −2.56. The net moment changes by +0.027 and −0.020 μB per formula unit.", "The remaining notes are on the crystal's structure and ground state.", "The magnetic order is undecided, since the lowest states are too close to rank with confidence. DFT often gives a metal weak moments that the real one lacks, so this one's may not be real."]}, "run_times": {"this_property": ["r²SCAN relaxation in a fixed cell, 7 runs (6 atoms, 486 k-points, spin-polarised): from 12 s (1 step) to 21 s (3 steps) on 16 vCPUs (AMD EPYC), summing to 1.9 min."]}}